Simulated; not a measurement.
{"formula": "LaTiTaO6", "space_group": "C2", "property": "effective masses", "method": {"name": "r²SCAN without spin–orbit coupling or phonons, as the bare bands' conductivity masses, averaged over each edge's carriers at 300 K", "program": "The DFT code and BoltzTraP2 26.3.1"}, "notes": ["A carrier's mass is the harmonic mean over directions.", "The distance to the next band is the least at one k-point, among the states within 0.1 eV of the edge.", "Coordinates of k are in the reciprocal axes of the conventional cell.", "The remaining notes are on the crystal's structure and ground state.", "In a wide-gap oxide of Ti, V, Nb, Ta, Mo or W, the gap in r²SCAN is typically 0 to 15% below the measured edge of absorption, by our tests."], "caution": "Some of these results are doubtful; see the notes after them.", "structure": {"cell": {"a": 11.226, "b": 8.861, "c": 5.272, "beta": 115.09}, "sites": [["La", "2a", 0, 0, 0], ["La", "2b", 0, 0.3877, 0.5], ["Ti", "4c", 0.2365, 0.6112, 0.2022], ["Ta", "4c", 0.2336, 0.7755, 0.6989], ["O", "4c", 0.1405, 0.1536, 0.4007], ["O", "4c", 0.1411, 0.2347, 0.8997], ["O", "4c", 0.1418, 0.6124, 0.7944], ["O", "4c", 0.1413, 0.7723, 0.2887], ["O", "4c", 0.1412, 0.9398, 0.7733], ["O", "4c", 0.146, 0.4515, 0.2789]], "relaxed_in": "r²SCAN", "starting_structure": "a calculated one from the Materials Project"}, "values": {"electron_mass_mₑ": 7.7, "electron_masses_by_direction_mₑ": {"along c": 4.4, "normal to the bc plane": 9.2, "along b": 19}, "electron_density_of_states_mass_mₑ": 10, "effective_density_of_conduction_states_at_300_K_per_cm3": 8e+20, "conduction_bottom_at": "zone-boundary point k = (0.5, 0.5, −0.5)", "distance_to_the_next_conduction_band_eV": 0.0, "hole_mass_mₑ": 3.9, "hole_masses_by_direction_mₑ": {"at 12° from c": 2.8, "at 12° from the normal to the bc plane": 4.6, "along b": 5.1}, "hole_density_of_states_mass_mₑ": 5.1, "effective_density_of_valence_states_at_300_K_per_cm3": 2.9e+20, "valence_top_at": "near k = (0, 0.67, 0)", "distance_to_the_next_valence_band_eV": 0.02}, "ground_state": {"method": "r²SCAN", "program": "dft", "energy_above_hull_meV_per_atom": 16, "magnetic_order": "none"}, "notes_on_the_results": {"notes": ["The remaining notes are on the crystal's structure and ground state.", "The crystal lies 16 meV per atom above another structure of this formula, one from the Materials Project in space group Pna2_1."], "on_the_method": {"known_error": "We have no test on bands as narrow as its electrons' and holes', whose masses depend strongly on the functional, and whose real carriers often hop as small polarons."}}, "run_times": {"this_property": ["r²SCAN single point with band energies, 5 runs (18 atoms, 36 k-points): from 12 s (bands at 80 k-points) to 33 s (bands at 320 k-points) on 16 vCPUs (AMD EPYC), summing to 2.0 min.", "r²SCAN single point with band energies (18 atoms, 36 k-points, bands at 1 k-point): 12 s on 4 vCPUs (AMD EPYC).", "BoltzTraP2, band interpolation and Boltzmann transport (18 atoms, 12 bands, 411 irreducible k-points): 9 s on 4 vCPUs (AMD EPYC).", "Together these used 34 vCPU-minutes."]}}